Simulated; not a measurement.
{"property": "capture of carriers at a defect's level", "host": "bixbyite Y₂O₃", "formula": "Y2O3", "space_group": "Ia-3", "defect": "Si on a site of Y", "symbol": "Si_Y", "level": "(+1/0)", "lies_on": "site 2 of Y's 2 kinds (6 O at a mean 2.28 Å in the crystal)", "series": ["Capture at the levels of Si_Y in bixbyite Y₂O₃", "Capture at the (+1/0) level of Si_Y in bixbyite Y₂O₃, alone and with a neighbouring defect", "Capture at the (+1/0) level of defects on a site of Y in bixbyite Y₂O₃", "Capture at the (+1/0) level of Si on a cation's site, in several hosts"], "method": "Every value is calculated by DFT, and not measured, in our plane-wave PAW DFT code. Each is under its method's name: the screened hybrid HSE06; DD-r²SCAN, which is r²SCAN with a share of 1/ε∞ = 0.267 of unscreened exact exchange; the middle-range hybrid HISS; or plain r²SCAN, whose gap is too narrow. The cell has 160 sites, on r²SCAN's lattice, with one mean-value k-point and smooth cutoffs centred on 510 eV (HSE06 and HISS) and 540 eV (DD-r²SCAN and r²SCAN). Each charge's start came from a search of many sites, shapes and spins in r²SCAN and HSE06, on an earlier build. HSE06 relaxed those starts. To find two states that a downhill path joins, one charge's structure is then given the other charge and relaxed. Each method relaxed both states at those spins, and followed each along the line through the minima, with closed shells kept unpolarised. Lower electronic states were searched for at both minima's structures, and not at the other points. The points take a looser SCF tolerance than the default, which moved a test's energy by under 0.2 meV. Where the carrier leaves its orbital on the defect, the difference of the two curves is extended as a straight line. Levels have Kumagai and Oba's correction (Phys. Rev. B 89, 195205), and count from that method's own band edges. The ions beyond the cell are added, as a second vibration that a point charge displaces, to the relaxation energies, Huang–Rhys factors, light, barriers and cross-sections. Cross-sections follow Alkauskas, Yan and Van de Walle (Phys. Rev. B 90, 075202), on each method's anharmonic curves. All take HSE06's electron–phonon coupling with the bands within 26 meV of the edge, uncorrected for the cell's charge, and a point charge's Sommerfeld factor at HSE06's harmonic mean mass. That analysis is by our own code. There is no spin–orbit coupling, dispersion term, vibrational entropy or narrowing of the gap by vibrations.", "lab_check": {"result": "This kind missed most of the marks that were set before it was compared with measurements. Only its levels passed. The figures are HSE06's, mostly for Si, Ge and GaN, and no gate oxide or silicon nitride was checked.", "levels": "Passed in HSE06 and DD-r²SCAN, and missed in the other two. 55 of 57 were found, and missed by 0.13 eV on average (10% of the gap), and by up to 0.67. DD-r²SCAN's missed by 0.13, HISS's by 0.18 and r²SCAN's by 0.28. Differences within a host missed by 0.14 eV, which is 90% of their mean size, though those over 0.2 eV had the right sign in 93% of pairs. The only three in oxides (Ga₂O₃ and ZnO) were all about 0.4 eV too shallow (34 to 71% of their depth). HSE06's gaps of GaN and AlN are 8% too narrow, and the other hybrids' 5 to 16% too wide. Oxides' gaps may be further off.", "relaxation_energies": "Missed. 20 were too large by 0.17 eV on average (53% of the measured mean), as an offset and not a factor, and the other hybrids' were larger still. In GaN about 0.07 eV of that comes from how the measured ones are defined. Changes within a host were good to 28%, and those over 0.1 eV had the right sign in 96% of pairs. Ten phonon energies were 37% too low, largely as they leave out the ions beyond the cell.", "light": "Missed. All 16 energies were too low, by 0.45 eV on average (17%; DD-r²SCAN's missed by 12% and HISS's by 11%) and by up to 1.3 in ZnO, though changes over 0.2 eV within a host all had the right sign. Ten widths in GaN were within 11% on average, but their order was unreliable.", "cross_sections": "Missed badly. 30 of 44 got a value. The 16 that release under three times their relaxation energy were off by a median factor of 10, and by up to 10⁵. The other 14 were off by a median factor of about 6,000, and by up to 10¹⁰ or more, nearly all too low, as were all 7 at attractive centres.", "barriers": "Missed. The cross-sections' own had a value for only 11, which missed by 0.02 eV on average, or as much as their size. Of the 16 classical barriers on the curves, 8 were under 0.1 eV, and the rest were 0.12 to 2.3 eV. So a high barrier or a small cross-section here doesn't show that the real capture is slow."}, "known_error": "A random sample, of 69 levels of 25 defects, was repeated in HSE06 in a cell about twice as large, at one k-point. In gaps over 2 eV the levels moved by 0.3% of the gap on average, the relaxation energies by 1.5% of their mean and the barriers by 5% of theirs. In narrower gaps those were 1.3%, 7% and 27%, the last mostly in a few cases. Cross-sections typically moved under twofold, but at worst by over 10⁵ (in Ge). By the later, fuller set of those repeats, about one in nine distances between the minima, and one in seven Huang–Rhys factors, moved by 10% or more. Searching 26 crossings in all coordinates changed their barriers by about 20% of their mean, and lowered 5 by over 0.1 eV. In a small cell, VASP's HSE06 repeated 172 sums of the two relaxation energies to 0.3% of their mean in the wider gaps, and to 0.5% in the narrower. In one more it ended in another electronic state, and was 55% higher. A barrier that rests on an extended curve is rough. Searching 61 defects again, with three times the random moves, found a lower state at 7 of their 183 stable charges (4%).", "definitions": "Q is the mass-weighted distance along the straight line from the higher charge's minimum (x = 0) to the lower's (x = 1). A charge's relaxation energy is its energy at the other's structure above its own minimum. Its phonon energy is from the cell's curvature along Q about that minimum, and its Huang–Rhys factor counts the phonons in its relaxation. A barrier on the curves is the least classical energy at which the two states meet, with the carrier at its band's edge. Tunnelling or a crossing off the line can make a real activation energy far lower, and a repulsive centre's field adds to it. Marcus's is (released − λ)²/4λ, for the mean relaxation energy λ, where the two are within twofold. A capture is inverted if it releases more than the final charge's relaxation energy. Light's energies are vertical ones, between the level and that band's edge. They're given where they lie in the gap and both charges keep the carrier on the defect, and don't show that it glows. A width is at half height, for a Gaussian. It takes one vibration along the line for all those in the cell, and so is narrower than they would give wherever soft and stiff ones both take part. A cross-section is for direct capture by many phonons alone, into one final structure, and is the coefficient over √(3kT/m), with the density-of-states mass. It leaves out capture through excited or hydrogen-like states, other vibrations, Auger capture and light, so a real one can be far larger. The carrier is taken to be in its band, though many oxides trap holes by themselves. A host's atom between the sites, with an empty site beside it, has sometimes just swung aside by about 1 Å, with its bonds whole. A small v is a vacancy.", "notes_with_values_in_HSE06_unless_they_name_another_method": ["In this host HSE06 traps a hole with no defect, about 0.13 eV from its band's edge. So a defect binds one only by as much as its level is deeper than that.", "Some of these results are doubtful; see the notes after them."], "band_gap_eV": {"HSE06": 5.66, "DD-r²SCAN": 6.82, "HISS": 6.42, "r²SCAN": 4.67}, "level_above_valence_band_eV": {"HSE06": 4.95, "DD-r²SCAN": 5.66, "HISS": 5.63, "r²SCAN": 4.15}, "distance_between_the_minima_u½Å": {"HSE06": 2.59, "DD-r²SCAN": 2.62, "HISS": 2.62, "r²SCAN": 2.53}, "longest_move_of_an_atom_Å": {"HSE06": 0.14, "DD-r²SCAN": 0.15, "HISS": 0.15, "r²SCAN": 0.14}, "part_of_each_relaxation_energy_from_ions_beyond_the_cell_eV": 0.29, "states": [{"charge": 1, "net_spin_μB": 0, "structure_in_HSE06": "One Si lies 0.35 Å from a 6-fold site of Y, with 4 O at 1.68 to 1.69 Å.", "relaxation_energy_eV": {"HSE06": 1.16, "DD-r²SCAN": 1.22, "HISS": 1.25, "r²SCAN": 1.1}, "phonon_energy_meV": {"HSE06": 33, "DD-r²SCAN": 34, "HISS": 34, "r²SCAN": 33}, "Huang_Rhys_factor": {"HSE06": 30.0, "DD-r²SCAN": 32.0, "HISS": 32.0, "r²SCAN": 29.0}}, {"charge": 0, "net_spin_μB": 1, "structure_in_HSE06": "One Si lies 0.38 Å from a 6-fold site of Y, with 4 O at 1.65 to 1.69 Å.", "relaxation_is_a_rough_one_from_an_extended_curve_in": "r²SCAN", "relaxation_energy_eV": {"HSE06": 0.92, "DD-r²SCAN": 1.08, "HISS": 1.02, "r²SCAN": 0.88}, "phonon_energy_meV": {"HSE06": 32, "DD-r²SCAN": 33, "HISS": 34, "r²SCAN": 31}, "Huang_Rhys_factor": {"HSE06": 23.0, "DD-r²SCAN": 28.0, "HISS": 26.0, "r²SCAN": 23.0}}], "electron_capture": {"reaction": "Si_Y(+1) + e⁻ → Si_Y(0)", "centre": "attractive", "energy_released_eV": {"HSE06": 0.71, "DD-r²SCAN": 1.16, "HISS": 0.79, "r²SCAN": 0.52}, "barrier_rests_on_an_extended_curve_in": "HSE06, DD-r²SCAN, HISS and r²SCAN", "barrier_on_the_curves_eV": {"HSE06": 0.03, "DD-r²SCAN": 0.0, "HISS": 0.03, "r²SCAN": 0.05}, "Marcus's_barrier_eV": {"HSE06": 0.03, "DD-r²SCAN": 0.0, "HISS": 0.03, "r²SCAN": 0.05}, "emitted_light_eV": {"DD-r²SCAN": 0.08}, "absorbed_light_that_frees_the_carrier_eV": {"HSE06": 1.87, "DD-r²SCAN": 2.38, "HISS": 2.04, "r²SCAN": 1.62}, "doubts_on_the_cross_section": "With the coupling at Si_Y(+1) instead, HSE06 gives 3.1e-14 cm², though that coupling may be another orbital's. A value over 8.2e-14 cm² passes what s-wave scattering allows at 300 K, so it only shows that the capture is very fast.", "direct_multiphonon_cross_section_at_300_K_cm²": {"HSE06": 4.5e-13, "DD-r²SCAN": 1.2e-12, "HISS": 4.2e-13, "r²SCAN": 2.4e-13}, "its_range_among_the_hybrids_in_decades": 0.5, "in_HSE06": {"coupling_eV_per_u½Å": 0.092, "coupling_taken_at": "Si_Y(0)", "Sommerfeld_factor_at_300_K": 9.2, "coefficient_at_300_K_cm³_per_s": 7.3e-06, "cross_section_cm²": {"150 K": 8.4e-13, "450 K": 3.1e-13}, "its_activation_energy_near_300_K_eV": -0.02}}, "hole_capture": {"reaction": "Si_Y(0) + h⁺ → Si_Y(+1)", "centre": "neutral", "energy_released_eV": {"HSE06": 4.95, "DD-r²SCAN": 5.66, "HISS": 5.63, "r²SCAN": 4.15}, "barrier_on_the_curves_eV": {"HSE06": "over 2.5", "DD-r²SCAN": "over 2.5", "HISS": "over 2.5"}, "Marcus's_barrier_eV": {"HSE06": "over 2.5", "DD-r²SCAN": "over 2.5", "HISS": "over 2.5", "r²SCAN": "over 2.5"}, "emitted_light_eV": {"HSE06": 3.79, "DD-r²SCAN": 4.43, "HISS": 4.39, "r²SCAN": 3.05}, "its_width_at_0_K_eV": {"HSE06": 0.53, "DD-r²SCAN": 0.54, "HISS": 0.55, "r²SCAN": 0.52}, "absorbed_light_that_frees_the_carrier_eV": {"DD-r²SCAN": 6.74}, "doubts_on_the_cross_section": "In HSE06 the capture releases over three times its relaxation energy, where one vibration gives far too little, and other routes usually take over. The coupling along the line is very weak, as it is where symmetry forbids it, so other vibrations, or a band just past the edge, may carry the capture.", "direct_multiphonon_cross_section_at_300_K_cm²": {"HSE06": "under 1e-24", "DD-r²SCAN": "under 1e-24", "HISS": "under 1e-24", "r²SCAN": "under 1e-24"}, "in_HSE06": {"coupling_eV_per_u½Å": 0.0033, "coupling_taken_at": "Si_Y(0)", "Sommerfeld_factor_at_300_K": 1.0}}, "agreement_between_methods": {"the_level_lies": {"in the gap's upper half": "HSE06, DD-r²SCAN, HISS and r²SCAN"}, "the_lower_barrier_on_the_curves_is": {"the electron's": "HSE06, DD-r²SCAN, HISS and r²SCAN"}, "the_electron's_capture_is": {"not inverted": "HSE06, HISS and r²SCAN", "inverted": "DD-r²SCAN"}, "the_hole's_capture_is": {"inverted": "HSE06, DD-r²SCAN, HISS and r²SCAN"}, "range_of_λ_among_the_hybrids_as_percent_of_its_mean": 10}, "atoms_in_HSE06": {"orbital_that_takes_the_carrier": "By Löwdin's projections at x = 0.5 and one k-point, which can make like atoms differ, it has 29% on Y1 (mostly d), 25% on Y3 (mostly d), 8% on Y7 (mostly d) and 8% on Y5 (mostly d), and 14% on the half of the atoms that is furthest from the defect.", "columns": "atom | place at x = 0, in Å from the defect's middle | move to x = 1, in Å | moments at x = 0 and 1, in μB | Bader charges likewise", "nearest_atoms": ["Si1 | 0.00 0.00 0.00 | 0.03 0.03 0.05 | 0.00 0.01 | 3.26 3.26", "O1 | -0.84 1.00 1.05 | 0.03 0.04 0.06 | 0.00 0.00 | -1.63 -1.64", "O2 | -0.84 -1.00 -1.06 | 0.02 0.02 0.10 | 0.00 0.03 | -1.63 -1.65", "O3 | 1.04 -0.92 0.96 | 0.03 0.03 0.05 | 0.00 0.00 | -1.62 -1.62", "O4 | 1.04 0.92 -0.96 | 0.02 0.02 0.04 | 0.00 0.00 | -1.62 -1.62", "Y1 | -2.66 0.10 -2.62 | 0.08 -0.09 -0.05 | 0.00 0.25 | 2.24 1.97", "Y2 | -2.66 -0.10 2.62 | 0.00 0.00 0.01 | 0.00 0.00 | 2.24 2.24", "Y3 | 0.05 -3.00 -2.64 | -0.09 0.06 -0.07 | 0.00 0.24 | 2.23 2.00", "Y4 | 0.05 3.00 2.64 | -0.01 -0.02 -0.01 | 0.00 0.00 | 2.23 2.23", "O5 | 1.11 -1.38 -3.69 | 0.11 -0.01 0.01 | 0.00 0.03 | -1.49 -1.50", "O6 | 1.62 -3.83 -1.28 | -0.01 0.02 0.00 | 0.00 0.01 | -1.48 -1.49", "Y5 | 0.34 0.00 -5.32 | -0.03 -0.05 0.06 | 0.00 0.10 | 2.23 2.21", "O7 | -3.67 -1.47 -4.02 | -0.12 -0.02 -0.04 | 0.00 0.03 | -1.49 -1.50", "O8 | -4.16 1.37 -3.69 | 0.01 0.00 -0.03 | 0.00 0.00 | -1.48 -1.48", "O9 | -1.59 -3.77 -4.01 | -0.04 -0.13 -0.05 | 0.00 0.03 | -1.49 -1.50", "Y6 | 2.64 -2.66 -4.96 | 0.01 0.00 0.01 | 0.00 0.01 | 2.23 2.23", "Y7 | -2.66 -2.65 -5.66 | 0.04 0.03 0.06 | 0.00 0.10 | 2.23 2.21", "Y8 | -4.96 -0.01 -5.30 | -0.01 0.00 0.00 | 0.00 0.01 | 2.24 2.23", "Y9 | -0.37 -5.30 -5.30 | -0.01 -0.02 -0.01 | 0.00 0.01 | 2.23 2.23"]}, "curves_in_HSE06": {"columns": "x | Q in u½Å | the cell's energy in eV above its own minimum, of Si_Y(+1) | of Si_Y(0). Brackets mark a point that the curve leaves out, as one charge's electrons are changing their state there or before it, and a dash one that wasn't obtained.", "points": ["-1.71 | -4.43 | 2.602 | –", "-1.26 | -3.26 | 1.402 | (1.956)", "-0.83 | -2.14 | 0.601 | (1.197)", "-0.40 | -1.04 | 0.141 | (0.773)", "0.00 | 0.00 | 0.000 | (0.623)", "0.25 | 0.65 | 0.055 | 0.418", "0.50 | 1.29 | 0.219 | 0.198", "0.75 | 1.94 | 0.491 | 0.051", "1.00 | 2.59 | 0.872 | 0.000", "1.42 | 3.67 | 1.750 | 0.149", "1.84 | 4.75 | 2.922 | 0.607", "2.71 | 7.01 | 6.293 | 2.603"]}, "host_crystal": {"primitive_cell_Å": ["5.3045 5.3045 5.3045", "5.3045 -5.3045 -5.3045", "-5.3045 5.3045 -5.3045"], "supercell_matrix": [[-1, 1, 0], [0, -1, 1], [1, 2, 1]], "nearest_image_Å": 15, "means_over_directions_in_r²SCAN": {"optical_permittivity": 3.75, "static_permittivity": 12.8, "mean_longitudinal_optical_phonon_meV": 74}, "masses_of_one_band_and_valley_in_HSE06": {"electron": {"density_of_states": 0.52, "harmonic_mean": 0.52}, "hole": {"density_of_states": 2.9, "harmonic_mean": 2.5}}}, "notes_on_the_results": {"notes_with_values_in_HSE06_unless_they_name_another_method": ["Si_Y(0) is never the lowest charge (a negative U), by at least 0.29 eV: +1 and -1 are equal at 4.66 eV from the valence band's edge.", "In HSE06, DD-r²SCAN and HISS the carrier changes its orbital on the defect between the minima. The curves keep to one orbital, so barriers beyond that change are less sure."]}, "run_times": ["HSE06 relaxation and search for lower electronic states in our DFT code, 3 runs (160 atoms): 26 to 29 s each on one H100.", "HSE06 in our DFT code: both charges' relaxations, the points of both curves, and the searches for lower electronic states (160 atoms): 225 s on one H100.", "HSE06 relaxation of the perfect supercell, and band edges in the primitive cell, in our DFT code (160 atoms): 20 s on one H200.", "HSE06 electron–phonon couplings with the band edges in our DFT code (160 atoms): 298 s on one H100.", "DD-r²SCAN in our DFT code: both charges' relaxations, the points of both curves, and the searches for lower electronic states (160 atoms): 300 s on one H100.", "DD-r²SCAN relaxation of the perfect supercell, and band edges in the primitive cell, in our DFT code (160 atoms): 20 s on one H200.", "HISS in our DFT code: both charges' relaxations, the points of both curves, and the searches for lower electronic states (160 atoms): 258 s on one H100.", "HISS relaxation of the perfect supercell, and band edges in the primitive cell, in our DFT code (160 atoms): 37 s on one H200.", "r²SCAN in our DFT code: both charges' relaxations, the points of both curves, and the searches for lower electronic states (160 atoms): 1,547 s on 32 vCPUs (Intel Xeon 6975P-C).", "r²SCAN relaxation of the perfect supercell, and band edges in the primitive cell, in our DFT code (160 atoms): 18 s on 32 vCPUs (AMD EPYC)."]}